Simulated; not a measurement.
{"formula": "Cr2AlC", "space_group": "P6_3/mmc", "property": "the elastic constants, and the bulk, shear and Young's moduli", "method": {"name": "small strains, starting from the crystal as relaxed in r²SCAN", "program": "our DFT code", "run_in": "r²SCAN", "as_run": ["Our DFT code strained the relaxed crystal, in r²SCAN."], "in_general": "The cell is strained slightly along each independent direction, its atoms are relaxed, and the elastic constants are read from the stresses, in the ground state's own method and magnetic order. The moduli are Hill's means for a dense polycrystal at 0 K. They say how a perfect crystal gives at first, and nothing of when it yields or breaks. Our DFT code, VASP or ABINIT gives the forces and stresses, and our own scripts fit the constants to them. Outside our DFT code they also relax the atoms, and they correct VASP's stress for its cutoff."}, "notes": ["Our DFT code strained the relaxed crystal, in r²SCAN."], "values": {"bulk_modulus_in_GPa": 167, "shear_modulus_in_GPa": 134, "Young's_modulus_in_GPa": 317}, "structure": {"cell": {"a": 2.852, "c": 12.795}, "sites": [["Cr", "4f", "1/3", "2/3", 0.5857], ["Al", "2c", "1/3", "2/3", 0.25], ["C", "2a", 0, 0, 0]], "relaxed_in": "r²SCAN", "starting_structure": "a calculated one from the Materials Project"}, "notes_on_the_results": {"notes": ["Elastic constants in GPa (atoms relaxed under strains of about 2%, x along a and y in the plane of a and b, averaged over magnetic domains): C₁₁ = 347, C₁₂ = 64.6, C₁₃ = 82.9, C₃₃ = 347, C₄₄ = 130.", "A polycrystal, by Hill's mean: bulk modulus 167 GPa, shear modulus 134 GPa, Young's modulus 317 GPa, Poisson's ratio 0.18."]}, "run_times": {"this_calculation": ["Our DFT code, r²SCAN relaxation in a fixed cell for the elastic constants, 7 runs (16 atoms, 2,016 k-points, spin-polarised): from 2.7 min (2 steps) to 11 min (4 steps) on 16 vCPUs, summing to 41 min."]}}